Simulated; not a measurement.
{"formula": "YCu4In", "space_group": "F-43m", "property": "electric field gradients and quadrupole couplings", "method": {"name": "r²SCAN", "program": "dft", "known_error": "In our tests on 74 crystals, 83 quadrupole couplings of various elements lay typically 10% from the measured ones, and within 25% four times in five, though small ones can be far off."}, "notes": ["The gradients are for atoms at rest. Vzz is the tensor's principal value of largest size. A coupling is the size of eQVzz/h, for the isotope's tabulated quadrupole moment Q (Stone, IAEA, INDC(NDS)-0833, 2021).", "Spin–orbit coupling is left out, which can move the gradients at and beside In. In our tests it moved some heavy elements' by next to nothing, and Bi's in Bi₂Se₃ by over half."], "caution": "The crystal's structure or ground state is in some doubt; see the notes after the results.", "structure": {"cell": {"a": 7.178}, "sites": [["Y", "4a", 0, 0, 0], ["Cu", "16e", 0.6245, 0.6245, 0.6245], ["In", "4c", 0.25, 0.25, 0.25]], "relaxed_in": "r²SCAN", "starting_structure": "a calculated one from the Materials Project"}, "values": {"sites": {"Y": {"Vzz_1e21_V_per_m2": 0.0}, "Cu": {"Vzz_1e21_V_per_m2": -5.51, "asymmetry": 0.0, "Vzz_axis": "along ⟨111⟩", "isotope": "63Cu", "quadrupole_coupling_size_MHz": 29.3, "highest_NQR_line_MHz": 14.7}, "In": {"Vzz_1e21_V_per_m2": 0.0}}}, "ground_state": {"method": "r²SCAN", "program": "dft", "energy_above_hull_meV_per_atom": 0, "magnetic_order": "none"}, "notes_on_the_results": {"notes": ["By Löwdin's projections, Cu's d orbitals hold 9.75 electrons, and dxy + dx²−y² − (dxz + dyz)/2 − dz² is −0.02, with z along the axis of Vzz. These counts move charge from anions to cations, so they compare only between sites with like neighbours, and to about 0.03 electron. A positive imbalance makes Vzz more positive, but uneven p orbitals, which aren't counted, often outweigh it.", "The remaining notes are on the crystal's structure and ground state.", "The ground state's bands, in r²SCAN, touch or overlap only slightly, and that functional can close a real gap."]}, "run_times": {"this_property": ["r²SCAN single point with electric field gradients, 2 runs (6 atoms): 22 s (2,000 k-points) and 42 s (16×16×16 k-mesh) on 4 vCPUs (AMD EPYC).", "r²SCAN single point (6 atoms, 1,024 k-points): 14 s on 4 vCPUs (Intel Xeon).", "Together these used 5.2 vCPU-minutes."]}}